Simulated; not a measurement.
{"formula": "BaSrZnSe3", "space_group": "Pnma", "property": "orbital make-up of the electronic states", "method": {"name": "r²SCAN+rVV10, with Löwdin's projections of the states", "program": "our DFT code", "known_error": "In our tests on 61 crystals, our DFT code and VASP agreed within 0.05 eV on a centre and 1 point on a share nine times in ten, but another choice of orbitals often changes a share by 10 to 60% of itself, and typically moves a centre by 0.1 eV, or by 0.3 for an early metal's d and 0.7 for a metal's p."}, "notes": ["Our DFT code projects the states on free atoms' orbitals, made orthogonal by Löwdin's method, and our own script averages over energy, so counts and shares are approximate.", "A shell's centre is the mean energy of the middle 80% of its filled states, over all its element's atoms, and its marks are the means around their 10% and 90% points. Its count includes its share of the bonds, so a formally empty shell has one too.", "In our tests against measurement (in arXiv:1505.05245 and arXiv:2007.11150), r²SCAN put the d states of Zn and Cd 1.6 to 3.2 eV too high.", "Energies are from the valence-band top, and states are counted down to −17 eV. A shell may have gaps between its marks, so its centre is a mean and needn't be a level. Weight in a distant band can pull a mark far out, and the centre too.", "The shares of the highest filled and the lowest empty state are means over any states that are degenerate with them. Those within 0.3 eV can differ, since a flatter band nearby can outweigh that state.", "The rest of the states lies in shells that aren't named, such as most elements' outer s, or in no orbital, as between the atoms. Most metals' empty p shells aren't projected on, so their neighbours' counts and shares take in part of that weight.", "The empty d shells of Ba and Sr are projected on for the shares, and not for the counts.", "The d shells of Ba and Sr are wide enough to take in part of the neighbours' states, so their weight in the filled states can be too high.", "These states are calculated without spin–orbit coupling, which would split Ba 5p and Se 4p.", "The remaining notes are on the crystal's structure and ground state.", "The gap in r²SCAN+rVV10 is typically 20 to 30% too narrow, by our tests."], "values": {"filled_shells": {"Ba 5p": {"electrons_per_atom": 6.0, "centre_eV": -12.41, "lower_mark_eV": -13.1, "upper_mark_eV": -11.3}, "Zn 3d": {"electrons_per_atom": 10.0, "centre_eV": -6.34, "lower_mark_eV": -6.5, "upper_mark_eV": -6.2}, "Se 4p": {"electrons_per_atom": 5.4, "centre_eV": -1.61, "lower_mark_eV": -3.7, "upper_mark_eV": -0.5}}, "shares_within_0.3_eV_of_the_valence_band_top_percent": {"Se 4p": 91, "Ba 5d": 2, "Zn 3d": 2, "Sr 4d": 2, "the rest": 3}, "shares_within_0.3_eV_of_the_conduction_band_bottom_percent": {"Ba 5d": 39, "Sr 4d": 26, "Se 4p": 8, "the rest": 26}, "shares_of_the_highest_filled_state_percent": {"Se 4p": 93, "Zn 3d": 2, "Ba 5d": 2, "Sr 4d": 1, "the rest": 2}, "shares_of_the_lowest_empty_state_percent": {"Ba 5d": 41, "Sr 4d": 33, "Se 4p": 6, "the rest": 19}}, "structure": {"cell": {"a": 8.94, "b": 4.248, "c": 17.632}, "sites": [["Ba", "4c", 0.2436, 0.25, 0.0415], ["Sr", "4c", 0.077, 0.25, 0.7826], ["Zn", "4c", 0.1355, 0.25, 0.363], ["Se", "4c", 0, 0.25, 0.6025], ["Se", "4c", 0.1852, 0.25, 0.2267], ["Se", "4c", 0.3821, 0.25, 0.4215]], "relaxed_in": "r²SCAN+rVV10", "starting_structure": "a calculated one from the Open Quantum Materials Database"}, "ground_state": {"method": "r²SCAN+rVV10", "program": "our DFT code", "energy_above_hull_meV_per_atom": 16, "magnetic_order": "none"}, "notes_on_the_results": {"notes": ["The highest energy at which Ba 5p holds most of the states is −12.18 eV, with no empty range between that and the next filled states."]}, "run_times": {"this_property": ["Our DFT code, r²SCAN+rVV10 single point with density of states, 2 runs (24 atoms, 54 k-points, 364-point k-mesh for the density of states): 87 s to 1.8 min each on 16 vCPUs (AMD EPYC).", "Of these, the runs added for the analysis of the shells (methods run: r²SCAN+rVV10) used 23 vCPU-minutes.", "Of these, the runs added for the analysis of the band edges (methods run: r²SCAN+rVV10) used 28 vCPU-minutes.", "A calculation may also rest on runs that weren't added for it."]}}